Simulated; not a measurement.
{"formula": "ScSiTe3", "space_group": "P-31m", "property": "point defect", "of": {"defect": "Sb on Te's site"}, "method": {"name": "HSE06 supercell at one k-point, with the atoms held where r²SCAN+rVV10 left them after a search in PBEsol, and corrected for its size", "program": "VASP 6.6.1, with our DFT code for the band gap and the permittivities, and pydefect 0.10.1 for the correction", "known_error": "Only two deep acceptors' levels were checked, which were 0.06 and 0.13 eV deeper than measured."}, "notes": ["Charges from +1 to −1 were calculated, in a supercell of 50 atoms whose images lie 10.0 Å apart. There, at one mean-value k-point, away from Γ, VASP relaxed ten defect structures with PBEsol, and then, with r²SCAN+rVV10, the best at each charge that the defect held. A relaxation stops, often at its first step in the second functional, once it is predicted to gain under 4 meV more in the first or 8 meV in the second, and that gain is counted. One that runs out of steps may have up to 50 meV left. The size correction (after Kumagai and Oba) uses a static permittivity of 7.0 to 15.7 by axis.", "Each charge's spin was chosen at a k-point that splits degenerate levels, and in PBEsol unless another came close there, so a higher one may be the true one. Only the nearest neighbours are listed, so longer bonds may be left out.", "The remaining notes are on the crystal's structure and ground state.", "Without spin–orbit coupling, a narrow gap in r²SCAN+rVV10 of a compound of Sb, Te, Hg or Tl can be too wide as well as too narrow.", "With spin–orbit coupling a gap in r²SCAN+rVV10 is usually too narrow, so it needn't be nearer the real one than the gap without."], "values": {"host_band_gap_eV": 1.24, "stable_charges": [1, 0, -1], "transition_levels": [{"charges": "+1/0", "above_valence_band_eV": 0.17, "below_conduction_band_eV": 1.07}, {"charges": "0/-1", "above_valence_band_eV": 0.61, "below_conduction_band_eV": 0.63}]}, "structure": {"cell": {"a": 7.023, "c": 7.161}, "sites": [["Sc", "2c", "1/3", "2/3", 0], ["Si", "2e", 0, 0, 0.1596], ["Te", "6k", 0.3433, 0, 0.2591]], "relaxed_in": "r²SCAN+rVV10", "starting_structure": "a guess, made by putting other elements into another crystal's structure, and relaxing or resizing it with learned potentials"}, "ground_state": {"method": "r²SCAN+rVV10", "program": "our DFT code", "energy_above_hull_meV_per_atom": 0, "magnetic_order": "none"}, "notes_on_the_results": {"notes": ["VASP then ran HSE06 on three of the defect's structures and on the perfect cell, with the atoms held. Those are the states that were stable in r²SCAN or might become so, and the hybrid hasn't tested any other charge. The valence-band top is the perfect cell's highest level, moved by r²SCAN's step from its k-point to the true top, and the gap of 1.2 eV is HSE06's by our DFT code. These values leave out spin–orbit coupling, which narrows the ground state's gap by 0.24 eV.", "As the Fermi level rises through the gap, the defect's charge goes from +1 to 0, then −1. (+1/0) lies 0.17 eV above the valence-band top and 1.07 eV below the conduction-band bottom. (0/−1) lies 0.61 eV above the valence-band top and 0.63 eV below the conduction-band bottom.", "Counting from the valence-band top, the study from r²SCAN+rVV10's energies, in the same gap, has (0/−1) at 0.65 eV.", "At a charge of −1, it has 1 Si at 2.51 Å and 2 Sc at 2.93 Å, where Te had 1 Si at 2.51 Å and 2 Sc at 2.96 Å. At a charge of 0, with one unpaired electron and 47% of the atoms' spin on one Sb, it has 1 Si at 2.55 Å and 2 Sc at 3.06 to 3.09 Å, where Te had 1 Si at 2.51 Å and 2 Sc at 2.96 Å. At a charge of +1, with two unpaired electrons and 48% of the atoms' spin on one Sb, it has 1 Si at 2.57 Å and 2 Sc at 3.09 to 3.12 Å, where Te had 1 Si at 2.51 Å and 2 Sc at 2.96 Å."]}, "run_times": {"this_property": ["Our DFT code, r²SCAN single point, 2 runs (10 atoms): 10 s (150 k-points) and 14 s (4×4×4 k-mesh) on 4 vCPUs.", "Our DFT code, r²SCAN single point with band energies (10 atoms, 81 k-points, bands at 66 k-points): 8 s on 16 vCPUs (AMD EPYC).", "Our DFT code, r²SCAN single point with band energies, 4 runs (10 atoms): from 11 s (4×4×4 k-mesh, bands at 4 k-points) to 22 s (81 k-points, bands at 35 k-points) on 4 vCPUs, summing to 62 s.", "Our DFT code, HSE06 single point with band energies (10 atoms, 4×4×4 k-mesh, bands at 4 k-points): 1.7 min on 16 vCPUs (AMD EPYC).", "Our DFT code, r²SCAN DFPT Γ-point phonons, permittivity and Born charges with their ground state (10 atoms, 81 k-points, further k-points of its own for the field's response): 59 s on 16 vCPUs (AMD EPYC).", "pydefect, finite-size charge corrections, 11 runs: 2 to 3 s each on 4 vCPUs (AMD EPYC), summing to 23 s.", "Its runs, timed or not, include those on the perfect crystal, and the semilocal search for the defect's structures."]}}